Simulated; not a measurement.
{"film": "amorphous In₂O₃", "defect": "one N in place of an O", "series": "N atoms in place of O in amorphous In₂O₃, from site to site", "method": "Plane-wave PAW DFT in our DFT code, at the one k-point (¼, ¼, ¼) and at the film's own fixed lattice. r²SCAN found the structures, with the middle of a smooth cutoff at 330 eV in the searches and then at 540 eV. HSE06, DD-PBE0 and HISS are single points at those structures, at 510 eV. DD-PBE0 has 1/ε∞ = 0.243 of exact exchange, by the film's calculated ε∞, and HISS is a double range-separated hybrid. An even number of electrons was relaxed without spin, and then tested for a lower magnetic state in r²SCAN, but not in the hybrids. \"HSE06, relaxed\" is no single point, but has each structure converged again in HSE06. At each charge DFT relaxed starting structures about the site. Where a first round of those gave a form of the wanted sort, with an even number of electrons, a learned potential proposed more. The lowest form of that sort was taken, which needn't be the lowest in the cell. Where hops were searched, it then settled, step by step, into any lower minimum that it reaches with its charge kept, either over less than 0.2 eV or, if that minimum is no hop away, by a way no higher than its lowest hop. The film wasn't annealed about it. At −1 it's the ion N³⁻ at the chosen O's site, or within 2.5 Å of it. At 0 that N has one hole, and at +1 it's bonded to a neighbouring O, wherever the two then lie. A lone N with two holes, or one that is bonded to several O, wasn't searched. A single hole counts as trapped if two atoms have at least 0.45 of its spin in r²SCAN, by Hirshfeld's moments. r²SCAN tends to spread a hole, and to distort the film too little about it. It may find none where a hybrid would, and the hybrids' single points may bind one too weakly. That, or a missed form, would make the correlation energy U too low. A formation energy has the Fermi level at the same method's conduction edge, counts N from ½N₂ and O from ½O₂ at rest, and has Kumagai and Oba's correction for a charge's images. A level (q/q′) is the Fermi level at which those charges' lowest forms tie. Unless they say otherwise, levels are counted from the same method's conduction edge in the perfect cell, with its atoms at rest, so a positive one is in the band. The valence edge is that cell's highest filled level, and a level under it means that the holes would rather be in the band. Two charges' forms may lie at different places, and what is calculated from both then includes the energy of that move. The edges are from a 2×2×2 mesh through Γ. Electrons that spread over more than a quarter of the atoms are the band's, and give no value. Atoms' charges and spins, lengths and harmonic wavenumbers are r²SCAN's, the last with all but the defect's own atoms held. A free energy adds the ideal gases, those atoms' modes and an O₂'s spin states, less the chosen O's three modes for each O of the film that those atoms include or replace, and no other change in the film's vibrations or edges. To see whether the glass itself had relaxed, each of r²SCAN's forms was undone and relaxed, which can miss a gain. A form one hop away wasn't, and may include one. It's the end of a hop that was recorded, and others may end lower. In, Ga and Zn count as bonded to O, F or N within 2.65, 2.35 and 2.5 Å, and to Cl within 0.35 more. Two anions are bonded within 2.1 Å, or 2.3 with Cl. A metal's count of O leaves out an added O₂. Its bond to O is broken or made if it passes that length by 0.15 Å on both sides. Coordinates are in Å from the middle of the defect's anions, or from the O that has most of a lone hole, as are a form's distances to the chosen site and to other forms. The film's change leaves out any atom that is added or taken out, with its bonds.", "film's_making": "The film is modelled by 7 cubic, periodic and stoichiometric cells of 180 atoms, with no surface and no hydrogen of their own. A learned potential cooled each from a melt, at 30 K/ps from 1,900 to 700 K, at no pressure. Most compositions were cooled more slowly, but those like this one then tend to crystallise. 5 more of this film's cells were dropped for beginning to crystallise. r²SCAN relaxed the cells to zero pressure, though a cube keeps a shear stress of about 1 GPa, and aged them: it put a vacancy (neutral, and +2) or a proton at each O, or a hydride beside each metal atom, relaxed, undid that and relaxed again, and kept any form that was over 0.04 eV lower with no O–O or metal–metal bond. A wider search can still find lower ones. A sputtered or ALD film isn't made so, and its structure may differ.", "known_errors": "At 30 sites of ten such defects in three compositions, r²SCAN's search was repeated with up to twice the starts and other random shakes. Of their 55 forms, 51 kept their energy within 0.05 eV. The other four differed by 0.3 to 0.5 eV (20 to 35% of r²SCAN's mean gap), two each way, so a search can miss a lower form. In cells four times as large, relaxed again in r²SCAN at the lower cutoff and with no new search, 55 formation energies moved by 0.13 eV, and 39 levels by 0.12 (root mean squares; both about 9% of that gap). Those of charged added O, of two holes and of two trapped electrons moved by up to 0.5. At the same structures, 16 r²SCAN levels differed in VASP by 0.04 eV, and 47 formation energies by 0.08 (root mean squares; 3 and 6% of that gap). From each method's conduction edge, 27 two-electron levels of added O, and of N, F or Cl in an O's place, lay on average 0.60 eV higher in r²SCAN than in the RPA with G₀W₀'s edge, and 0.42 higher in HSE06 (20 and 14% of G₀W₀'s gap). DD-PBE0's and HISS's differed from the RPA's by 2 and 4% of it (root mean squares).", "lab_check": "No energy or level of this defect in an amorphous film was compared with a measurement, so those and their trends with composition are unchecked. In crystals, the enthalpies of making Zn₃N₂, GaN and InN from their metals' oxides and N₂, with O₂ given off, were compared with measured ones, at 298 K and with r²SCAN's harmonic modes. HSE06's were 8% too low (0.39 eV for each N; a root mean square), which misses our bar of 0.2 eV, DD-PBE0's 8%, r²SCAN's 6% and HISS's 3%. HSE06's changes between metals were off by 22% of the measured changes, within our bar of 50%. In crystalline ZnO, the (0/−1) level's depth under the conduction edge was compared with a measured optical threshold. HSE06's was 45% too shallow (0.95 eV), which misses our bar of 0.3 eV, r²SCAN's 72%, DD-PBE0's 30% and HISS's 27%, though a threshold can overstate a level's depth. There HSE06 puts most of the neutral form's hole on N, as is observed. The level's change between oxides is unchecked. HSE06's gap of amorphous InGaZnO₄ is 21% under measured ones, and DD-PBE0's and HISS's are 8 to 9% over.", "cell": {"atoms": "In72 O108", "side_Å": 13.46, "film's_density_g/cm³": 6.77}, "site": "cell 3, site 100 (In3), an O that was chosen at random, apart from its cell's others", "that_O_in_the_perfect_film": {"its_metals_(and_how_many_O_each_has)": "In at 2.09 Å (5 O), In at 2.10 Å (4 O), In at 2.17 Å (6 O)", "Bader_charge_e": -1.25, "electron's_potential_energy_over_the_mean_at_O_eV": 0.2, "atoms_within_3.5_Å_of_it_xyz": "O 0.00 0.00 0.00; In -0.03 -1.24 1.68; In 1.73 0.83 -0.85; In -1.11 1.86 0.02; O 0.64 2.64 -0.98; O -2.03 -1.89 1.25; O -0.39 2.30 1.95; O 1.89 -2.15 1.05; O 2.70 1.03 1.05; O 1.88 -1.63 -2.12; O -2.33 1.48 -1.78; O -3.06 1.21 0.77"}, "cell's_gap_eV": {"r²SCAN": 0.95, "HSE06": 1.92, "DD-PBE0": 2.54, "HISS": 2.86, "HSE06, relaxed": 2.01}, "calculated_static_permittivity_in_the_correction": 15.9, "charges": [{"charge": "+1", "starting_structures": "33, of which 1 shared their charge with a band, or had no bond to hold it", "it_is": "N bonded to an O", "bonds": ["O–N at 1.557 Å"], "its_anions": [{"atom": "O", "its_metals_(and_how_many_O_each_has)": "In at 2.10 Å (4 O), In at 2.41 Å (5 O)", "Bader_charge_e": -0.87}, {"atom": "N", "its_metals_(and_how_many_O_each_has)": "In at 2.15 Å (4 O), In at 2.16 Å (5 O), In at 2.26 Å (5 O)", "Bader_charge_e": -0.87}], "from_the_chosen_site_Å": 1.32, "film's_change": {"furthest_move": "O by 0.98 Å", "move_over_0.5_Å": "2 O and 1 In", "bonds_broken": "2 In–O", "bonds_made": "2 In–O"}, "atoms_within_3.5_Å_xyz": "O 0.68 0.29 0.26; N -0.68 -0.29 -0.26; In 0.25 0.31 -2.11; In -1.17 -1.74 1.24; In 2.10 -1.18 0.74; In -2.14 1.43 -0.33; O -0.58 2.27 -1.57; O 0.71 -2.74 0.53; O -1.50 1.89 1.62; O -1.08 -0.90 3.14; O 0.73 -2.05 -2.68; O 2.22 0.30 -2.67", "its_own_atoms'_wavenumbers_cm⁻¹": [694, 624, 474, 420, 219, 150], "highest_filled_Kohn–Sham_level,_where_it's_over_the_valence_edge_and_lies_at_the_defect,_from_the_conduction_edge_eV": {"r²SCAN": -0.47, "HSE06": -1.35, "DD-PBE0": -1.97, "HISS": -2.21, "HSE06, relaxed": -1.26}, "formation_energy_eV": {"r²SCAN": 5.36, "HSE06": 5.46, "DD-PBE0": 5.74, "HISS": 6.14, "HSE06, relaxed": 5.51}, "of_which_the_images'_correction_in_r²SCAN_eV": 0.1, "to_add_for_a_free_energy_eV": {"against": "1 bar of N₂ and 0.2 bar of O₂"}}, {"charge": "0", "starting_structures": "6, of which 1 shared their charge with a band, or had no bond to hold it", "its_anions": [{"atom": "N", "its_metals_(and_how_many_O_each_has)": "In at 2.14 Å (4 O), In at 2.14 Å (3 O), In at 2.20 Å (5 O)", "Bader_charge_e": -1.06, "spin": 0.84}], "atoms_with_at_least_0.1_of_the_hole's_spin": [{"atom": "N", "its_metals_(and_how_many_O_each_has)": "In at 2.14 Å (4 O), In at 2.14 Å (3 O), In at 2.20 Å (5 O)", "Bader_charge_e": -1.06, "spin": 0.84, "is_the_defect's_own_atom": true}], "from_the_chosen_site_Å": 0.13, "film's_change": {"furthest_move": "In by 0.13 Å"}, "atoms_within_3.5_Å_xyz": "N 0.00 0.00 0.00; In -0.10 -1.37 1.64; In 1.72 0.87 -0.93; In -1.21 1.83 -0.07; O 0.58 2.65 -1.06; O -0.45 2.23 1.87; O 2.66 0.98 0.99; O 1.86 -2.27 0.99; O -2.11 -1.99 1.18; O -2.40 1.43 -1.88; O 1.84 -1.78 -2.24; O -3.15 1.14 0.68", "formation_energy_eV": {"r²SCAN": 4.44, "HSE06": 4.42, "DD-PBE0": 4.43, "HISS": 4.44, "HSE06, relaxed": 4.43}}, {"charge": "−1", "starting_structures": "24", "it_is": "a nitride ion", "its_anions": [{"atom": "N", "its_metals_(and_how_many_O_each_has)": "In at 2.08 Å (4 O), In at 2.09 Å (3 O), In at 2.15 Å (5 O)", "Bader_charge_e": -1.41}], "from_the_chosen_site_Å": 0.21, "film's_change": {"furthest_move": "O by 0.16 Å"}, "atoms_within_3.5_Å_xyz": "N 0.00 0.00 0.00; In 0.04 -1.06 1.79; In 1.74 0.93 -0.71; In -1.03 1.88 0.17; O -2.02 -1.75 1.43; O 0.69 2.83 -0.85; O 2.04 -2.07 1.19; O -0.34 2.45 2.10; O 2.79 1.20 1.18; O -2.29 1.66 -1.67; O 2.01 -1.61 -2.08; O -3.02 1.37 0.91; In -1.74 -2.97 -0.48", "its_own_atoms'_wavenumbers_cm⁻¹": [638, 506, 331], "highest_filled_Kohn–Sham_level,_where_it's_over_the_valence_edge_and_lies_at_the_defect,_from_the_conduction_edge_eV": {"r²SCAN": 0.02, "HSE06": -0.62, "DD-PBE0": -1.23, "HISS": -1.28, "HSE06, relaxed": -0.7}, "formation_energy_eV": {"r²SCAN": 4.89, "HSE06": 4.76, "DD-PBE0": 4.5, "HISS": 4.63, "HSE06, relaxed": 4.71}, "of_which_the_images'_correction_in_r²SCAN_eV": 0.09, "to_add_for_a_free_energy_eV": {"against": "1 bar of N₂ and 0.2 bar of O₂", "100 °C": -0.06}}], "between_the_charges'_forms_in_r²SCAN_Å": {"+1 and 0": 1.2, "+1 and −1": 1.5, "0 and −1": 0.3}, "levels_from_the_conduction_edge_eV": {"(+1/−1)": {"r²SCAN": -0.23, "HSE06": -0.35, "DD-PBE0": -0.62, "HISS": -0.76, "HSE06, relaxed": -0.4}, "(+1/0)": {"r²SCAN": -0.92, "HSE06": -1.04, "DD-PBE0": -1.31, "HISS": -1.7, "HSE06, relaxed": -1.08}, "(0/−1)": {"r²SCAN": 0.45, "HSE06": 0.34, "DD-PBE0": 0.07, "HISS": 0.19, "HSE06, relaxed": 0.28}}, "those_levels_over_the_valence_edge_eV": {"(+1/−1)": {"r²SCAN": 0.72, "HSE06": 1.57, "DD-PBE0": 1.91, "HISS": 2.1, "HSE06, relaxed": 1.61}, "(+1/0)": {"r²SCAN": 0.03, "HSE06": 0.88, "DD-PBE0": 1.22, "HISS": 1.15, "HSE06, relaxed": 0.94}, "(0/−1)": {"r²SCAN": 1.4, "HSE06": 2.26, "DD-PBE0": 2.6, "HISS": 3.05, "HSE06, relaxed": 2.29}}, "correlation_energy_U,_the_second_electron's_level_less_the_first's_eV": {"r²SCAN": 1.36, "HSE06": 1.37, "DD-PBE0": 1.38, "HISS": 1.9, "HSE06, relaxed": 1.35}, "stablest_of_these_charges_at_the_conduction_edge,_before_any_hop": {"r²SCAN": "0", "HSE06": "0", "DD-PBE0": "0", "HISS": "0", "HSE06, relaxed": "0"}, "those_methods_agree_on_it": true, "formation_energy_of_this_site's_bare_vacancy,_before_any_settling_elsewhere,_by_charge_eV": {"+2": {"r²SCAN": 2.62, "HSE06": 2.59, "DD-PBE0": 3.15, "HISS": 3.57, "HSE06, relaxed": 2.64}, "0": {"r²SCAN": 3.72, "HSE06": 3.45, "DD-PBE0": 3.47, "HISS": 3.81, "HSE06, relaxed": 3.44}}, "energy_of_filling_it_from_½N₂,_with_electrons_at_the_conduction_edge_eV": {"from charge 0 to −1": {"r²SCAN": 1.17, "HSE06": 1.31, "DD-PBE0": 1.03, "HISS": 0.82, "HSE06, relaxed": 1.27}, "from charge +2 to −1": {"r²SCAN": 2.28, "HSE06": 2.17, "DD-PBE0": 1.34, "HISS": 1.06, "HSE06, relaxed": 2.07}}, "notes": ["At charge −1, in r²SCAN, the highest filled level lies over the conduction edge or within 0.3 eV of it, so in a larger cell the band may take its electrons."], "note_on_the_runs": "A run of rough relaxations has up to four, with the time of all and the steps of the longest.", "run_times": ["rough r²SCAN relaxations of a search, in our DFT code, 25 runs (180 atoms): 107 to 2,281 s each on 4 vCPUs (AMD EPYC, Intel Xeon).", "relaxations with a learned potential, and not DFT, 2 runs (180 atoms): 5 to 8 s each on one shared H100.", "r²SCAN relaxation and single point, in our DFT code, 3 runs (180 atoms): 323 to 1,054 s each on 8 vCPUs (Intel Xeon).", "single points in HSE06, DD-PBE0, HISS, with the search for lower states, in our DFT code, 3 runs (180 atoms): 55 to 102 s each on one H100.", "HSE06 relaxation and single point, in our DFT code, 3 runs (180 atoms): 25 to 46 s each on one H100.", "r²SCAN force constants by finite differences, in our DFT code, 3 runs (180 atoms): 461 to 676 s each on 8 vCPUs (AMD EPYC, Intel Xeon).", "the molecule N₂ in each method, with its modes, in our DFT code (2 atoms): 178 s on 8 vCPUs (Intel Xeon).", "the molecule O₂ in each method, in our DFT code (2 atoms): 53 s on one H200.", "rough r²SCAN relaxations of a search, in our DFT code (180 atoms): 66 s on 8 vCPUs (AMD EPYC).", "r²SCAN relaxation and single point, in our DFT code (180 atoms): 14 s on one H200.", "single points in HSE06, DD-PBE0, HISS, with the search for lower states, in our DFT code (180 atoms): 48 s on one H200.", "HSE06 relaxation and single point, in our DFT code (180 atoms): 25 s on one H200.", "single points in r²SCAN, HSE06, DD-PBE0, HISS, with the search for lower states, in our DFT code (180 atoms): 130 s on one H200.", "single points in HSE06, with the search for lower states, in our DFT code (180 atoms): 45 s on one H200."]}